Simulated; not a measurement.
{"formula": "Li7TaO6", "space_group": "R3", "property": "vacancy", "of": {"defect": "O vacancy", "site": ["O", "9b", 0.0487, 0.6766, 0.0949], "charge": 0}, "method": {"name": "r²SCAN supercell, relaxed in a fixed cell", "program": "dft", "known_error": "In 25 pure metals the vacancy's energy was 0.3 eV from the measured one on average and up to 1.1 eV off, and O's in twelve oxides 0.8 eV and up to 1.9; no alloy or metallic compound was checked, and of magnetic compounds only two oxides, whose O vacancies were 0.3 and 0.9 eV too high."}, "notes": ["It is in a supercell of 112 atoms that repeats every 11.0 Å.", "In the compound the chemical potential of O is at most its element's, and wherever it is lower, the vacancy costs less by as much.", "Only the neutral defect was calculated, though in a crystal with a gap a charged one may cost less.", "An element's sites are numbered in the order in which the structure lists them.", "The values leave out spin–orbit coupling.", "The remaining notes are on the crystal's structure and ground state.", "In a wide-gap oxide of Ti, V, Nb, Ta, Mo or W, the gap in r²SCAN is typically 0 to 15% below the measured edge of absorption, by our tests."], "structure": {"cell": {"a": 5.516, "c": 14.574}, "sites": [["Li", "3a", 0, 0, 0], ["Li", "9b", 0.0059, 0.3893, 0.4619], ["Li", "9b", 0.0163, 0.7291, 0.564], ["Ta", "3a", 0, 0, 0.3475], ["O", "9b", 0.0487, 0.6766, 0.0949], ["O", "9b", 0.0555, 0.3539, 0.932]], "relaxed_in": "r²SCAN", "starting_structure": "a calculated one from the Materials Project"}, "values": {"formation_energy_with_its_atom_put_in_its_element_eV": 7.05, "the_same_with_no_atom_moved_eV": 7.15, "element_as": "O₂ molecules", "change_of_net_moment_muB": 0.0}, "ground_state": {"method": "r²SCAN", "program": "dft", "energy_above_hull_meV_per_atom": 35, "magnetic_order": "none"}, "notes_on_the_results": {"notes": ["Of the sites that DFT relaxed, the cheapest is O1.", "Relaxing moves the nearest atoms: 4 Li by between 0.04 Å inwards and 0.10 Å outwards; 1 Ta by 0.02 Å outwards.", "The crystal's gap in r²SCAN is 5.01 eV, and the vacancy leaves 2.0 electrons in it, about 3.2 eV above the valence band. Its empty levels lie down to about 0.1 eV under the conduction band.", "A learned potential (PET-OMat) gave DFT its first guesses, and found no other low minimum by pushing the atoms around this vacancy. Also relaxed: O2, 0.13 eV higher (its largest move is Li's 0.14 Å and its highest filled level lies about 3.3 eV above the valence band)."]}, "run_times": {"this_property": ["The learned potential PET-OMat, relaxations of a supercell with a vacancy (111 atoms, 2 defect positions): 5.3 min on 16 vCPUs (AMD EPYC).", "r²SCAN relaxation in a fixed cell, 3 runs (9 k-points): from 37 s (112 atoms, 5 steps) to 50 s (111 atoms, 7 steps) on 16 vCPUs (AMD EPYC), summing to 2.2 min.", "r²SCAN single point, 8 runs (111 atoms): from 25 s (9 k-points) to 63 s (9 k-points, spin-polarised) on 16 vCPUs (AMD EPYC), summing to 5.8 min.", "r²SCAN single point, 2 runs (14 atoms): 7 s (72 k-points) and 8 s (128 k-points) on 4 vCPUs (AMD EPYC).", "Together these used 3.6 vCPU-hours.", "Its runs, timed or not, include those on the perfect crystal, but not any shared ones behind its element's energy."]}}